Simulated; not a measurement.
{"formula": "Sr2SmSbO6", "space_group": "P2_1/c", "property": "point defect", "of": {"defect": "Mg on Sm's site"}, "method": {"name": "r²SCAN supercell at one k-point, searched from several starting structures in PBEsol, relaxed in VASP, given its energies by single points in our DFT code, corrected for its size, and set against HSE06's band edges", "program": "VASP 6.6.1 for the supercells' structures, with our DFT code for their energies, our DFT code for the band edges and the permittivity, and pydefect 0.10.1 for the correction", "known_error": "Twenty-four acceptors' levels were 0.26 eV from measured ones on average, and mostly too deep, and localised holes were up to 0.8 eV too deep; formation energies were 0.5 eV off for Schottky and Frenkel pairs, nearly all in halides, and a like calculation of neutral oxygen vacancies was 0.8 eV off. All those tests but the oxygen vacancies' had VASP's energies for the supercells, and not our DFT code's. The cells weren't relaxed again in our DFT code, which would usually change the energies only slightly. A capture's relaxation and emission peak are more sensitive to that."}, "notes": ["Charges from +3 to −1 were calculated, in a supercell of 80 atoms whose images lie 11.7 Å apart. There, at one mean-value k-point, away from Γ, VASP relaxed 15 defect structures with PBEsol, and then, with r²SCAN, the best at each charge that the defect held. A relaxation stops, often at its first step in the second functional, once it is predicted to gain under 4 meV more in the first or 8 meV in the second, and that gain is counted. One that runs out of steps may have up to 50 meV left. The size correction (after Kumagai and Oba) uses a static permittivity of 15.8 to 18.6 by axis.", "This Mg has no valence electron left to give once the defect's charge is −1, so at +1 the further holes are on the host's atoms. Only the nearest neighbours are listed, so longer bonds may be left out. HSE06 often makes so wide a gap too narrow, by a few tenths of an eV or, in the widest, by over 2 eV, so levels may lie further from one edge or both than is given, and one just inside the true gap may be missed. The edges' error also passes into the formation energies of charged states, and of those with a shallow or localised carrier.", "The remaining notes are on the crystal's structure and ground state.", "Sm is calculated as trivalent, with its 4f electrons held in the core, so their moment and levels are left out. Its PAW file is pslibrary's, regenerated with an added f projector that was set by agreement with VASP.", "Sm's empty 4f level may really lie below the conduction band, and narrow the gap.", "The gap in r²SCAN is usually too narrow, unless a real 4f level lies inside it.", "The ground state's values with spin–orbit coupling are our DFT code's without it, plus the changes that VASP finds in r²SCAN, since our DFT code can't add it with our PAW files that hold 4f electrons in the core."], "caution": "Some of these results are doubtful; see the notes after them.", "structure": {"cell": {"a": 5.859, "b": 5.948, "c": 10.159, "beta": 124.89}, "sites": [["Sr", "4e", 0.2602, 0.0388, 0.7503], ["Sm", "2a", 0, 0, 0], ["Sb", "2d", 0.5, 0, 0.5], ["O", "4e", 0.1845, 0.0268, 0.2691], ["O", "4e", 0.2714, 0.6933, 0.0429], ["O", "4e", 0.3582, 0.2276, 0.0473]], "relaxed_in": "r²SCAN", "starting_structure": "a calculated one from the Materials Project"}, "values": {"host_band_gap_eV": 5.63, "stable_charges": [1, 0, -1], "transition_levels": [{"charges": "+1/0", "above_valence_band_eV": null, "below_conduction_band_eV": null}, {"charges": "0/-1", "above_valence_band_eV": 1.12, "below_conduction_band_eV": 4.51, "kind": "hole localised at the defect"}], "formation_energy_with_fermi_level_at_valence_band_top_eV": {"+1": null, "0": 1.43, "-1": 2.55}, "formation_energy_with_fermi_level_in_mid_gap_eV": -0.27, "growth_for_these_energies": {"favours_the_defect": "most", "chemical_potentials_from_elements_at_0_K_eV": {"Mg": -4.85, "Sm": -8.12}, "in_equilibrium_with": ["O₂ gas at 1000 K and 1 bar", "solid Sr₆Sb₂O₁₁ (structure by analogy)", "solid MgO from the Materials Project", "solid Sr₃MgSb₂O₉ from Alexandria"]}, "unpaired_electrons_outside_4f_shells": {"+1": null, "0": 1, "-1": 0}, "capture_of_a_carrier": {"charge_before": 0, "captures": "electron", "zero_phonon_line_eV": 4.51, "relaxation_energy_eV": 1.28, "mean_phonon_energy_meV": 54, "huang_rhys_factor": 23.7, "classical_barrier_to_nonradiative_capture_eV": 2.05, "emission_peak_if_radiative_eV": 3.23, "emission_width_at_300_K_eV": 0.7}}, "ground_state": {"method": "r²SCAN", "program": "our DFT code", "energy_above_hull_meV_per_atom": 0, "magnetic_order_without_4f_moments": "none"}, "notes_on_the_results": {"notes": ["Aligned by the mean electrostatic potential, HSE06's valence-band top lies 0.80 eV below r²SCAN's, and its conduction-band bottom 0.21 eV above r²SCAN's, whose gap is 4.61 eV with the supercell's settings. These values leave out spin–orbit coupling, which hardly changes the ground state's gap. The 4f electrons of Sm are held in the core, so any band edge, level or trapping that they would bring is left out. Unless it is said below, a deep level stays put while those edges move, so its depth changes by that edge's shift.", "The formation energies and levels are from single points in our DFT code with r²SCAN, at the same k-point, on the structures that VASP relaxed: the perfect cell's and the defect's at charges of +3, +2, +1, 0 and −1, and also as the trapped hole distorts it. The elements' energies are our DFT code's too, as the chemical potentials are. The structures, the spins, the orbitals that decide which states count and the relaxation that follows a capture are VASP's. So are r²SCAN's own gap and band edges above, and the energy by which the perfect crystal traps a carrier, which therefore compares only roughly with the energies here. Our DFT code holds the 4f electrons of Sm in the core too, with an f projector that was set by agreement with VASP.", "The level (+1/0) isn't settled, since if the localised hole comes out too deep, it comes out too near the valence band. At the level (0/−1) the hole is localised on a single O (one with 1 Mg, 1 Sb and 3 Sr neighbours). Its energy is taken from the orbital that it empties, in the distorted cell with that orbital filled, since r²SCAN would spread it out, and moves with the valence-band top from r²SCAN to HSE06.", "At a charge of −1, it has 6 O at 2.19 to 2.23 Å, where Sm had 6 O at 2.30 Å. At a charge of +1, it has 6 O at 2.06 to 2.45 Å, where Sm had 6 O at 2.30 Å, and 2 O atoms have moved 0.7 to 0.8 Å off their sites, and two O have formed a bond of 1.55 Å. At a charge of 0 the defect has the localised hole. 65% of its orbital is on one O, with 23% on another O nearby. The first O's bond to Sb, of 2.01 Å, lengthens by 0.07 Å, its bond to Mg, of 2.21 Å, lengthens by 0.07 Å, and its 3 bonds to Sr, of 2.51 to 2.82 Å, lengthen by between 0.01 and 0.17 Å. Farther out, one O at 2.79 Å moves most, by 0.26 Å inwards.", "At a charge of 0 the defect can capture an electron from the conduction-band bottom, which frees 4.51 eV. The atoms then move, by 3.1 amu^½ Å in mass-weighted distance, and give 1.28 eV to phonons, so the emission peaks at 3.23 eV. Of that relaxation, 0.37 eV is the correction for the cell's size, mostly for the ions' polarisation beyond it. The motion and its forces are only those within the cell. By the forces that set off that motion, the phonons' mean energy is 54 meV, and so the Huang–Rhys factor is 24. That makes the band 0.62 eV wide at half its height in the cold, and 0.70 eV at 300 K. The two states' parabolas cross 2.0 eV up, which is the classical barrier to capture without light. Any error in HSE06's gap passes into these energies. Stiff modes rule the phonons' mean energy, so the Huang–Rhys factor is a lower bound. The electron is taken from its band's edge, though by this method it first traps itself in this crystal, by 0.70 eV, which would lower the zero-phonon line by as much. In our tests in GaN, this method's emission peaks were 0.15 to 0.9 eV too low.", "By this method a hole also traps itself in the perfect crystal, by 0.67 eV, so no more than the rest of its depth binds it to the defect.", "O₂ is taken as no richer than at 1000 K and 1 bar, and all else is at 0 K. With the Fermi level less than 3.08 eV below the conduction-band bottom its energy is below zero, so it would form until it had pushed the Fermi level back.", "With two or more holes, this defect may have a lower structure than the search found, since two O atoms can then bond, and not every pair was tried. So the values that this is likeliest to change aren't given, and the others are for the structures that were found.", "The remaining notes are on the crystal's structure and ground state.", "Learned potentials relaxed some other structures of this formula and put them higher, and DFT didn't calculate them, so one may still be lower."]}, "run_times": {"this_property": ["Our DFT code, r²SCAN single point (20 atoms, 36 k-points): 9 s on 4 vCPUs (Intel Xeon).", "Our DFT code, HSE06 single point with band energies (20 atoms, 24 k-points, bands at 3 k-points): 2.2 min on 16 vCPUs (Intel Xeon).", "Our DFT code, r²SCAN single point with band energies (20 atoms, 64 k-points, bands at 4 k-points): 31 s on 4 vCPUs (Intel Xeon).", "Our DFT code, r²SCAN DFPT Γ-point phonons, permittivity and Born charges with their ground state (20 atoms, 36 k-points, 144-point k-mesh for the field's response in a reduced basis): 7.5 min on 16 vCPUs (AMD EPYC).", "pydefect, finite-size charge corrections, 21 runs: 2 to 4 s each on 4 vCPUs, summing to 51 s.", "Our DFT code, r²SCAN single point, 7 runs (80 atoms, 1 k-point): from 8 s to 35 s (spin-polarised, charged cell) on 16 vCPUs (Intel Xeon), summing to 2.5 min.", "Our DFT code, r²SCAN single point with band energies (20 atoms, 64 k-points, bands at 14 k-points): 15 s on 16 vCPUs (Intel Xeon).", "Its runs, timed or not, include those on the perfect crystal, and any on an element, but not those behind its hull of competing phases."]}}